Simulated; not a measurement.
{"formula": "NbO2", "space_group": "I4_1/a", "property": "the electronic permittivity and Born charges in a chosen functional, on the same structure", "method": {"name": "the electrons' response, starting from the crystal as relaxed in r²SCAN", "program": "our DFT code", "settings": {"functional": "r2scan"}, "run_in": "r²SCAN", "as_run": ["Our DFT code calculated the response to a field by perturbation theory in r²SCAN, on the structure from r²SCAN."], "by_quantity": ["birefringence: r²SCAN, on the structure from r²SCAN, of the electrons alone, at long wavelengths; in size", "electronic permittivity: r²SCAN, on the structure from r²SCAN", "refractive index: r²SCAN, on the structure from r²SCAN, of the electrons alone, at long wavelengths"], "in_general": "Perturbation theory in the chosen functional, with no U, gives the electrons' response to a uniform field, with local fields and exchange and correlation. The structure and magnetic order stay the ground state's, so a difference between functionals is the electrons' alone. Against about 20 crystals' measurements, the mean permittivity in PBEsol was typically 10% high, in r²SCAN 4% high and in HSE06 2% off, more at narrow gaps. Our DFT code, or in a repeat VASP, gives the permittivity and the Born charges, and our own scripts impose the crystal's symmetry and the charges' sum rule, and take square roots for the indices."}, "notes": ["Our DFT code calculated the response to a field by perturbation theory in r²SCAN, on the structure from r²SCAN."], "values": {"electronic_permittivity_in_r²SCAN": 9.73, "refractive_index_in_r²SCAN": 3.119, "birefringence_in_r²SCAN": 0.035}, "structure": {"origin_choice": 2, "cell": {"a": 13.728, "c": 5.99}, "sites": [["Nb", "16f", 0.114, 0.1244, 0.4737], ["Nb", "16f", 0.1251, 0.3845, 0.2205], ["O", "16f", 0.0127, 0.3743, -0.0101], ["O", "16f", 0.0258, 0.3757, 0.5032], ["O", "16f", 0.125, 0.0238, 0.7486], ["O", "16f", 0.125, 0.0129, 0.2573]], "relaxed_in": "r²SCAN", "starting_structure": "a measured one from the Crystallography Open Database"}, "notes_on_the_results": {"notes": ["Electronic permittivity ε∞, with the ions held: 9.80 in the plane of a and b and 9.58 along c, with a mean of 9.73. Well below the gap and above the vibrations, the mean gives a refractive index of 3.119, and the birefringence is 0.035, with the lower index for a field along c.", "Born charges in e, as means over directions: Nb1 +5.65 (principal values +4.09, +5.02 and +7.85), Nb2 +4.58 (principal values +2.76, +3.12 and +7.84), O1 −2.10 (principal values −4.42, −1.39 and −0.49), O2 −2.91 (principal values −4.47, −3.11 and −1.16), O3 −2.99 (principal values −4.78, −3.02 and −1.18), O4 −2.22 (principal values −4.65, −1.38 and −0.64)."]}, "run_times": {"this_calculation": ["Our DFT code, r²SCAN single point (48 atoms, 81 k-points): 44 s on 16 vCPUs (Intel Xeon).", "Our DFT code, r²SCAN DFPT permittivity and Born charges with their ground state (48 atoms, 81 k-points, 160-point k-mesh for the field's response in a reduced basis): 10 min on 32 vCPUs (AMD EPYC).", "Together these used 5.7 vCPU-hours."]}}